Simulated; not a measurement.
{"formula": "Ba2BiSbTe5", "space_group": "Cmc2_1", "property": "electric field gradients and quadrupole couplings", "method": {"name": "r²SCAN+rVV10", "program": "dft", "known_error": "In our tests on 74 crystals, 83 quadrupole couplings of various elements lay typically 10% from the measured ones, and within 25% four times in five, though small ones can be far off."}, "notes": ["The gradients are for atoms at rest. Vzz is the tensor's principal value of largest size. A coupling is the size of eQVzz/h, for the isotope's tabulated quadrupole moment Q (Stone, IAEA, INDC(NDS)-0833, 2021, and for Bi arXiv:2503.19488). A site's number counts its element's sites in the structure's order. The gradients are calculated with harder PAW data than usual, which can change the gradients at elements other than Bi by about a tenth.", "Spin–orbit coupling is left out, which can move the gradients at and beside Bi, Sb and Te. In our tests it moved some heavy elements' by next to nothing, and Bi's in Bi₂Se₃ by over half."], "caution": "Some of these results are doubtful; see the notes after them.", "structure": {"cell": {"a": 4.685, "b": 19.94, "c": 14.413}, "sites": [["Ba", "4a", 0, 0.1055, 0], ["Ba", "4a", 0, 0.1337, 0.3686], ["Bi", "4a", 0, 0.2157, 0.6548], ["Sb", "4a", 0, 0.4559, 0.2328], ["Te", "4a", 0, 0.0589, 0.6087], ["Te", "4a", 0, 0.2771, 0.012], ["Te", "4a", 0, 0.3215, 0.308], ["Te", "4a", 0, 0.3676, 0.6837], ["Te", "4a", 0, 0.4898, 0.9233]], "relaxed_in": "r²SCAN+rVV10", "starting_structure": "a calculated one from the Alexandria database"}, "values": {"sites": {"Ba1": {"Vzz_1e21_V_per_m2": -7.06, "asymmetry": 0.57, "isotope": "137Ba", "quadrupole_coupling_size_MHz": 40.3, "highest_NQR_line_MHz": 21.2}, "Ba2": {"Vzz_1e21_V_per_m2": 4.77, "asymmetry": 0.82, "isotope": "137Ba", "quadrupole_coupling_size_MHz": 27.2, "highest_NQR_line_MHz": 15.0}, "Bi": {"Vzz_1e21_V_per_m2": -13.7, "asymmetry": 0.26, "Vzz_axis": "towards a neighbouring Te", "isotope": "209Bi", "quadrupole_coupling_size_MHz": 140, "highest_NQR_line_MHz": 23.2}, "Sb": {"Vzz_1e21_V_per_m2": -8.16, "asymmetry": 0.99, "isotope": "121Sb", "quadrupole_coupling_size_MHz": 107, "highest_NQR_line_MHz": 28.4}, "Te1": {"Vzz_1e21_V_per_m2": -21.1, "asymmetry": 0.62}, "Te2": {"Vzz_1e21_V_per_m2": -37.0, "asymmetry": 0.42}, "Te3": {"Vzz_1e21_V_per_m2": 27.9, "asymmetry": 0.09}, "Te4": {"Vzz_1e21_V_per_m2": 38.6, "asymmetry": 0.14}, "Te5": {"Vzz_1e21_V_per_m2": 33.5, "asymmetry": 0.36}}}, "ground_state": {"method": "r²SCAN+rVV10", "program": "dft", "energy_above_hull_meV_per_atom": 54, "magnetic_order": "none"}, "notes_on_the_results": {"notes": ["By Löwdin's projections, Bi's p orbital along the axis of Vzz holds 0.86 electrons, and the two across it 0.83 each on average. These counts move charge from anions to cations, so they compare only between sites with like neighbours, and to about 0.03 electron. In our tests an imbalance of under 0.2 electron followed the gradient poorly.", "At Ba1, Ba2, Sb, Te1, Te2, Te3, Te4 and Te5, a coarser mesh of k-points may change the gradient by up to a quarter, or by 0.04 × 10²¹ V/m² where it is small.", "Where the asymmetry is near 1, Vzz's sign and axis say little.", "The remaining notes are on the crystal's structure and ground state.", "The ground state's bands, in r²SCAN+rVV10, touch or overlap only slightly, and that functional can close a real gap.", "Spin–orbit coupling takes the ground state's density of states at the Fermi level from 0.08 to 0.17 per eV per atom."]}, "run_times": {"this_property": ["r²SCAN+rVV10 single point with electric field gradients, 2 runs (18 atoms, 800 eV cutoff): 1.7 min (144 k-points) and 5.6 min (432 k-points) on 16 vCPUs (AMD EPYC).", "r²SCAN+rVV10 single point (18 atoms, 144 k-points): 72 s on 16 vCPUs (Intel Xeon).", "Together these used 2.3 vCPU-hours."]}}